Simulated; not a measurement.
{"formula": "Eu(ClO4)3", "space_group": "P6_3/m", "property": "infrared spectrum", "method": {"name": "PBEsol+U (U = 8.8 eV on Eu), from the harmonic vibrations at Γ and the Born charges", "program": "dft", "known_error": "In our tests of r²SCAN on 200 measured infrared and Raman lines of 41 crystals, half of the frequencies were within 1.6% and nine in ten within 7%, soft ones worst, but no intensity was compared with a measurement; none of those tests was on a magnet or was in PBEsol+U."}, "notes": ["By symmetry, the optical modes are 9Ag + 6E1g + 10E2g, seen in Raman spectra alone; 6Au + 9E1u, seen in infrared spectra alone; and 7Bg + 9Bu + 6E2u, seen in neither.", "Only a few kinds of bond are examined in naming a mode's motion, so it may also stretch others.", "The magnetic order has less symmetry than the atoms, and the modes are averaged over its domains, so any splitting that it causes is left out.", "The lines are at their harmonic, transverse frequencies. Stability away from Γ wasn't calculated. Intensities are areas, averaged over directions and for a mole of the formula as it's written. A relative one has the largest as 100, and is null where symmetry forbids the line. Brackets give the direction of the field that is absorbed. Only the main shares of the kinetic energy are given.", "The remaining notes are on the crystal's structure and ground state.", "r²SCAN puts Eu's filled 4f levels too high, which narrows the gap of a compound of divalent Eu or closes it, and its volume can be 5% too small. It also binds trivalent Eu too weakly, by about 0.6 eV for each Eu atom beyond its usual error, in our test against measurement.", "Beside the open 4f shell of trivalent Ce, Eu or Yb, the gap in r²SCAN usually opens at the 4f levels, and was 4 to 8 times too narrow in our tests on five oxides.", "r²SCAN can choose the wrong magnetic order, or give one to a crystal that really has none."], "caution": "Some of these results are doubtful; see the notes after them.", "structure": {"cell": {"a": 9.317, "c": 5.79}, "sites": [["Eu", "2c", "1/3", "2/3", 0.25], ["Cl", "6h", 0.3876, 0.0945, 0.25], ["O", "6h", 0.0241, 0.4696, 0.25], ["O", "6h", 0.2134, 0.0176, 0.25], ["O", "12i", 0.2007, 0.7451, 0.5476]], "relaxed_in": "r²SCAN", "starting_structure": "a measured one from the Crystallography Open Database"}, "values": {"infrared_active_lines": 15, "strongest_line_cm-1": 1012, "its_intensity_km_per_mol": 3651, "total_intensity_km_per_mol": 9836, "highest_polar_longitudinal_frequency_cm-1": 1275, "lines": [{"frequency_cm-1": 55, "symmetry": "E2u", "relative_intensity": null, "raman_active": false, "kinetic_energy": "O 97%", "motion": "turns ClO₄ groups"}, {"frequency_cm-1": 66, "symmetry": "E1g", "relative_intensity": null, "raman_active": true, "kinetic_energy": "O 98%", "motion": "turns ClO₄ groups"}, {"frequency_cm-1": 68, "symmetry": "E2g", "relative_intensity": null, "raman_active": true, "kinetic_energy": "O 44%, Eu 42%"}, {"frequency_cm-1": 73, "symmetry": "Bg", "relative_intensity": null, "raman_active": false, "kinetic_energy": "Eu 64%, O 26%"}, {"frequency_cm-1": 77, "symmetry": "Bu", "relative_intensity": null, "raman_active": false, "kinetic_energy": "O 69%, Cl 31%", "motion": "shifts ClO₄ groups"}, {"frequency_cm-1": 107, "symmetry": "E1u (⊥ c)", "relative_intensity": 5, "raman_active": false, "kinetic_energy": "O 53%, Eu 29%, Cl 18%", "motion": "shifts ClO₄ groups"}, {"frequency_cm-1": 113, "symmetry": "E2g", "relative_intensity": null, "raman_active": true, "kinetic_energy": "O 71%, Cl 24%", "motion": "shifts ClO₄ groups"}, {"frequency_cm-1": 118, "symmetry": "E2u", "relative_intensity": null, "raman_active": false, "kinetic_energy": "O 73%, Cl 27%", "motion": "shifts ClO₄ groups"}, {"frequency_cm-1": 119, "symmetry": "Ag", "relative_intensity": null, "raman_active": true, "kinetic_energy": "O 77%, Cl 23%", "motion": "shifts ClO₄ groups"}, {"frequency_cm-1": 124, "symmetry": "Bg", "relative_intensity": null, "raman_active": false, "kinetic_energy": "O 98%", "motion": "turns ClO₄ groups"}, {"frequency_cm-1": 126, "symmetry": "Au (∥ c)", "relative_intensity": 10, "raman_active": false, "kinetic_energy": "Eu 56%, O 38%"}, {"frequency_cm-1": 127, "symmetry": "Ag", "relative_intensity": null, "raman_active": true, "kinetic_energy": "O 68%, Cl 32%", "motion": "shifts ClO₄ groups"}, {"frequency_cm-1": 128, "symmetry": "E1g", "relative_intensity": null, "raman_active": true, "kinetic_energy": "O 70%, Cl 30%", "motion": "shifts ClO₄ groups"}, {"frequency_cm-1": 138, "symmetry": "Au (∥ c)", "relative_intensity": 0, "raman_active": false, "kinetic_energy": "O 100%", "motion": "turns ClO₄ groups"}, {"frequency_cm-1": 140, "symmetry": "E1u (⊥ c)", "relative_intensity": 6, "raman_active": false, "kinetic_energy": "O 61%, Cl 19%, Eu 19%", "motion": "shifts ClO₄ groups"}, {"frequency_cm-1": 145, "symmetry": "E1g", "relative_intensity": null, "raman_active": true, "kinetic_energy": "O 99%", "motion": "turns ClO₄ groups"}, {"frequency_cm-1": 150, "symmetry": "Bg", "relative_intensity": null, "raman_active": false, "kinetic_energy": "O 64%, Eu 31%"}, {"frequency_cm-1": 154, "symmetry": "E2g", "relative_intensity": null, "raman_active": true, "kinetic_energy": "Eu 43%, O 39%, Cl 18%", "motion": "shifts ClO₄ groups"}, {"frequency_cm-1": 161, "symmetry": "Bu", "relative_intensity": null, "raman_active": false, "kinetic_energy": "O 89%", "motion": "turns ClO₄ groups"}, {"frequency_cm-1": 166, "symmetry": "Au (∥ c)", "relative_intensity": 2, "raman_active": false, "kinetic_energy": "O 90%", "motion": "turns ClO₄ groups"}, {"frequency_cm-1": 166, "symmetry": "E1u (⊥ c)", "relative_intensity": 3, "raman_active": false, "kinetic_energy": "O 75%, Eu 17%", "motion": "turns ClO₄ groups"}, {"frequency_cm-1": 170, "symmetry": "Bg", "relative_intensity": null, "raman_active": false, "kinetic_energy": "O 80%, Cl 18%"}, {"frequency_cm-1": 180, "symmetry": "Bu", "relative_intensity": null, "raman_active": false, "kinetic_energy": "O 71%, Cl 29%", "motion": "shifts ClO₄ groups"}, {"frequency_cm-1": 182, "symmetry": "E2u", "relative_intensity": null, "raman_active": false, "kinetic_energy": "O 98%", "motion": "turns ClO₄ groups"}, {"frequency_cm-1": 191, "symmetry": "Ag", "relative_intensity": null, "raman_active": true, "kinetic_energy": "O 85%", "motion": "turns ClO₄ groups"}, {"frequency_cm-1": 193, "symmetry": "E2g", "relative_intensity": null, "raman_active": true, "kinetic_energy": "O 77%"}, {"frequency_cm-1": 424, "symmetry": "E2u", "relative_intensity": null, "raman_active": false, "kinetic_energy": "O 100%", "motion": "bends ClO₄ groups"}, {"frequency_cm-1": 425, "symmetry": "Au (∥ c)", "relative_intensity": 0, "raman_active": false, "kinetic_energy": "O 100%", "motion": "bends ClO₄ groups"}, {"frequency_cm-1": 433, "symmetry": "E1u (⊥ c)", "relative_intensity": 0, "raman_active": false, "kinetic_energy": "O 100%", "motion": "bends ClO₄ groups"}, {"frequency_cm-1": 437, "symmetry": "Ag", "relative_intensity": null, "raman_active": true, "kinetic_energy": "O 100%", "motion": "bends ClO₄ groups"}, {"frequency_cm-1": 438, "symmetry": "E2g", "relative_intensity": null, "raman_active": true, "kinetic_energy": "O 99%", "motion": "bends ClO₄ groups"}, {"frequency_cm-1": 439, "symmetry": "Bg", "relative_intensity": null, "raman_active": false, "kinetic_energy": "O 100%", "motion": "bends ClO₄ groups"}, {"frequency_cm-1": 440, "symmetry": "Bu", "relative_intensity": null, "raman_active": false, "kinetic_energy": "O 100%", "motion": "bends ClO₄ groups"}, {"frequency_cm-1": 441, "symmetry": "E1g", "relative_intensity": null, "raman_active": true, "kinetic_energy": "O 100%", "motion": "bends ClO₄ groups"}, {"frequency_cm-1": 581, "symmetry": "E2g", "relative_intensity": null, "raman_active": true, "kinetic_energy": "O 78%, Cl 22%", "motion": "bends ClO₄ groups"}, {"frequency_cm-1": 582, "symmetry": "E1u (⊥ c)", "relative_intensity": 6, "raman_active": false, "kinetic_energy": "O 78%, Cl 22%", "motion": "bends ClO₄ groups"}, {"frequency_cm-1": 587, "symmetry": "Bu", "relative_intensity": null, "raman_active": false, "kinetic_energy": "O 80%, Cl 20%", "motion": "bends ClO₄ groups"}, {"frequency_cm-1": 590, "symmetry": "Ag", "relative_intensity": null, "raman_active": true, "kinetic_energy": "O 77%, Cl 23%", "motion": "bends ClO₄ groups"}, {"frequency_cm-1": 593, "symmetry": "E1g", "relative_intensity": null, "raman_active": true, "kinetic_energy": "O 74%, Cl 26%", "motion": "bends ClO₄ groups"}, {"frequency_cm-1": 594, "symmetry": "E2u", "relative_intensity": null, "raman_active": false, "kinetic_energy": "O 75%, Cl 25%", "motion": "bends ClO₄ groups"}, {"frequency_cm-1": 596, "symmetry": "Au (∥ c)", "relative_intensity": 0, "raman_active": false, "kinetic_energy": "O 74%, Cl 26%", "motion": "bends ClO₄ groups"}, {"frequency_cm-1": 598, "symmetry": "Ag", "relative_intensity": null, "raman_active": true, "kinetic_energy": "O 80%, Cl 20%", "motion": "bends ClO₄ groups"}, {"frequency_cm-1": 599, "symmetry": "Bg", "relative_intensity": null, "raman_active": false, "kinetic_energy": "O 76%, Cl 23%", "motion": "bends ClO₄ groups"}, {"frequency_cm-1": 602, "symmetry": "E2g", "relative_intensity": null, "raman_active": true, "kinetic_energy": "O 79%, Cl 21%", "motion": "bends ClO₄ groups"}, {"frequency_cm-1": 603, "symmetry": "Bu", "relative_intensity": null, "raman_active": false, "kinetic_energy": "O 76%, Cl 24%", "motion": "bends ClO₄ groups"}, {"frequency_cm-1": 605, "symmetry": "E1u (⊥ c)", "relative_intensity": 2, "raman_active": false, "kinetic_energy": "O 77%, Cl 23%", "motion": "bends ClO₄ groups"}, {"frequency_cm-1": 944, "symmetry": "E2g", "relative_intensity": null, "raman_active": true, "kinetic_energy": "O 98%", "motion": "stretches Cl–O symmetrically"}, {"frequency_cm-1": 944, "symmetry": "Bu", "relative_intensity": null, "raman_active": false, "kinetic_energy": "O 98%", "motion": "stretches Cl–O symmetrically"}, {"frequency_cm-1": 945, "symmetry": "E1u (⊥ c)", "relative_intensity": 9, "raman_active": false, "kinetic_energy": "O 98%", "motion": "stretches Cl–O symmetrically"}, {"frequency_cm-1": 961, "symmetry": "Ag", "relative_intensity": null, "raman_active": true, "kinetic_energy": "O 99%", "motion": "stretches Cl–O symmetrically"}, {"frequency_cm-1": 985, "symmetry": "E1g", "relative_intensity": null, "raman_active": true, "kinetic_energy": "O 58%, Cl 42%", "motion": "stretches Cl–O antisymmetrically"}, {"frequency_cm-1": 994, "symmetry": "E2u", "relative_intensity": null, "raman_active": false, "kinetic_energy": "O 57%, Cl 43%", "motion": "stretches Cl–O antisymmetrically"}, {"frequency_cm-1": 1011, "symmetry": "Ag", "relative_intensity": null, "raman_active": true, "kinetic_energy": "O 56%, Cl 44%", "motion": "stretches Cl–O antisymmetrically"}, {"frequency_cm-1": 1012, "symmetry": "Au (∥ c)", "relative_intensity": 100, "raman_active": false, "kinetic_energy": "O 56%, Cl 44%", "motion": "stretches Cl–O antisymmetrically"}, {"frequency_cm-1": 1030, "symmetry": "Bg", "relative_intensity": null, "raman_active": false, "kinetic_energy": "O 56%, Cl 44%", "motion": "stretches Cl–O antisymmetrically"}, {"frequency_cm-1": 1036, "symmetry": "E1u (⊥ c)", "relative_intensity": 96, "raman_active": false, "kinetic_energy": "O 57%, Cl 43%", "motion": "stretches Cl–O antisymmetrically"}, {"frequency_cm-1": 1052, "symmetry": "E2g", "relative_intensity": null, "raman_active": true, "kinetic_energy": "O 56%, Cl 44%", "motion": "stretches Cl–O antisymmetrically"}, {"frequency_cm-1": 1124, "symmetry": "Bu", "relative_intensity": null, "raman_active": false, "kinetic_energy": "O 61%, Cl 39%", "motion": "stretches Cl–O antisymmetrically"}, {"frequency_cm-1": 1240, "symmetry": "E2g", "relative_intensity": null, "raman_active": true, "kinetic_energy": "O 59%, Cl 41%", "motion": "stretches Cl–O antisymmetrically"}, {"frequency_cm-1": 1249, "symmetry": "E1u (⊥ c)", "relative_intensity": 29, "raman_active": false, "kinetic_energy": "O 59%, Cl 41%", "motion": "stretches Cl–O antisymmetrically"}, {"frequency_cm-1": 1250, "symmetry": "Bu", "relative_intensity": null, "raman_active": false, "kinetic_energy": "O 58%, Cl 42%", "motion": "stretches Cl–O antisymmetrically"}, {"frequency_cm-1": 1287, "symmetry": "Ag", "relative_intensity": null, "raman_active": true, "kinetic_energy": "O 57%, Cl 43%", "motion": "stretches Cl–O antisymmetrically"}]}, "ground_state": {"method": "r²SCAN", "program": "dft", "energy_above_hull_meV_per_atom": 124, "magnetic_order": "ferromagnetic", "kind_of_order_is_decided_in_this_method": false}, "notes_on_the_results": {"notes": ["In r²SCAN the gap is under 0.3 eV, so the crystal was relaxed again in PBEsol+U, with a U of 8.8 eV on Eu. These results are for that crystal, and the structure that is given is the one from which it began. The new cell is 0.5% smaller, and its gap on the k-mesh is 1.71 eV.", "The second strongest line, at 1036 cm⁻¹, is 96% as strong as the strongest, so a small error could make them change places.", "The Born charges, as means over directions and each element's atoms, are 4.68 for Eu, 3.71 for Cl and −1.32 for O. A line's dipole needn't follow from the mean Born charges, since their principal values run from 2.78 to 4.24 for Cl and from −3.09 to −0.65 for O.", "The remaining notes are on the crystal's structure and ground state.", "Learned potentials relaxed some other structures of this formula and put them higher, and DFT didn't calculate them, so one may still be lower.", "Its Eu has a moment of about 6 μB, which marks it as trivalent, or nearly so. The real trivalent ion has no moment in its ground state, since its orbital moment, which is left out here, cancels its spin. r²SCAN also puts its one empty majority-spin 4f level at or just above the Fermi level, which closes any real gap or makes it far too narrow.", "The magnetic order is undecided, since the lowest states are too close to rank with confidence.", "A distortion to a lower symmetry shifts atoms by up to 0.02 Å, which is averaged out in the structure that is given."]}, "run_times": {"this_property": ["PBEsol+U single point, 2 runs (32 atoms, 24 k-points, spin-polarised): 40 to 44 s each on 4 vCPUs (Intel Xeon).", "PBEsol+U search for the lowest filling of the orbitals (32 atoms, 9 k-points, spin-polarised, light settings): 4.0 min on 4 vCPUs (Intel Xeon).", "PBEsol+U relaxation, 2 runs (32 atoms, spin-polarised): 20 s (24 k-points, 8 steps) and 48 s (96 k-points, 2 steps) on 16 vCPUs.", "PBEsol+U single point with band energies, 2 runs (32 atoms, 96 k-points, spin-polarised): 24 s (bands at 74 k-points) and 50 s (bands at 34 k-points) on 16 vCPUs.", "PBEsol+U DFPT Γ-point phonons, permittivity and Born charges with their ground state (32 atoms, 45 k-points, 96-point k-mesh for the field's response in a reduced basis, spin-polarised): 1.9 h on 16 vCPUs (Intel Xeon).", "Together these used 31 vCPU-hours."]}}